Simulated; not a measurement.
{"formula": "Rb2Pb2Se2S", "space_group": "C2/m", "property": "orbital make-up of the electronic states", "method": {"name": "r²SCAN+rVV10, with Löwdin's projections of the states", "program": "our DFT code", "known_error": "In our tests on 61 crystals, our DFT code and VASP agreed within 0.05 eV on a centre and 1 point on a share nine times in ten, but another choice of orbitals often changes a share by 10 to 60% of itself, and typically moves a centre by 0.1 eV, or by 0.3 for an early metal's d and 0.7 for a metal's p."}, "notes": ["Our DFT code projects the states on free atoms' orbitals, made orthogonal by Löwdin's method, and our own script averages over energy, so counts and shares are approximate.", "A shell's centre is the mean energy of the middle 80% of its filled states, over all its element's atoms, and its marks are the means around their 10% and 90% points. Its count includes its share of the bonds, so a formally empty shell has one too.", "Energies are from the valence-band top, and states are counted down to −17 eV. A shell may have gaps between its marks, so its centre is a mean and needn't be a level. Weight in a distant band can pull a mark far out, and the centre too.", "The shares of the highest filled and the lowest empty state are means over any states that are degenerate with them. Those within 0.3 eV can differ, since a flatter band nearby can outweigh that state.", "The rest of the states lies in shells that aren't named, such as most elements' outer s, or in no orbital, as between the atoms. Most metals' empty p shells aren't projected on, so their neighbours' counts and shares take in part of that weight.", "These states are calculated without spin–orbit coupling, which would split Pb 6p, Rb 4p and Se 4p.", "The remaining notes are on the crystal's structure and ground state.", "Without spin–orbit coupling, the gap in r²SCAN+rVV10 of a compound of Pb, Bi or Po can be far wider than the real one, as it is in PbTe and Bi₂Te₃.", "With spin–orbit coupling a gap in r²SCAN+rVV10 is usually too narrow, so it needn't be nearer the real one than the gap without."], "structure": {"cell": {"a": 15.063, "b": 4.63, "c": 8.047, "beta": 117.14}, "sites": [["Rb", "4i", 0.4622, 0, 0.2485], ["Pb", "4i", 0.2003, 0, 0.2679], ["Se", "4i", 0.1531, 0, 0.5633], ["S", "2a", 0, 0, 0]], "relaxed_in": "r²SCAN+rVV10", "starting_structure": "a calculated one from the Alexandria database"}, "values": {"filled_shells": {"Rb 4p": {"electrons_per_atom": 6.0, "centre_eV": -11.1, "lower_mark_eV": -11.5, "upper_mark_eV": -10.8}, "Pb 6s": {"electrons_per_atom": 1.9, "centre_eV": -7.42, "lower_mark_eV": -10.0, "upper_mark_eV": -2.1}, "Pb 6p": {"electrons_per_atom": 1.7, "centre_eV": null, "lower_mark_eV": null, "upper_mark_eV": -1.3}, "Se 4p": {"electrons_per_atom": 4.8, "centre_eV": -1.96, "lower_mark_eV": -4.1, "upper_mark_eV": -0.6}, "S 3p": {"electrons_per_atom": 5.0, "centre_eV": -1.46, "lower_mark_eV": -3.6, "upper_mark_eV": -0.5}}, "shares_within_0.3_eV_of_the_valence_band_top_percent": {"Se 4p": 48, "S 3p": 28, "Pb 6s": 14, "Pb 6p": 6, "the rest": 3}, "shares_within_0.3_eV_of_the_conduction_band_bottom_percent": {"Pb 6p": 60, "Se 4p": 7, "Pb 6s": 5, "S 3p": 2, "the rest": 26}, "shares_of_the_highest_filled_state_percent": {"Se 4p": 55, "S 3p": 24, "Pb 6s": 13, "Pb 6p": 6, "the rest": 3}, "shares_of_the_lowest_empty_state_percent": {"Pb 6p": 62, "Se 4p": 7, "Pb 6s": 5, "the rest": 27}}, "ground_state": {"method": "r²SCAN+rVV10", "program": "our DFT code", "energy_above_hull_meV_per_atom": 73, "magnetic_order": "none"}, "notes_on_the_results": {"notes": ["Part of Pb 6p lies far down, among the s bands, which pull its lower mark down to −11.2 eV, and can pull its centre too, which comes out at −3.27 eV, so neither is given as a value.", "The highest energy at which Rb 4p holds most of the states is −10.63 eV, and the next band begins 2.30 eV above that."]}, "run_times": {"this_property": ["Our DFT code, r²SCAN+rVV10 single point with density of states (7 atoms, 144 k-points, 1,352-point k-mesh for the density of states): 30 s on 16 vCPUs (Intel Xeon)."]}}